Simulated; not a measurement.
{"formula": "Mg4Ga2Al5", "space_group": "P2/m", "property": "plasma frequency and Fermi velocity", "method": {"name": "r²SCAN", "program": "The DFT code and BoltzTraP2 26.3.1", "known_error": "In our tests on 28 metals, its plasma frequencies missed the measured ones by 13% in the median and were mostly too high, most of all in the magnets Fe and FeSn, at 1.7 and 2.6 times the measured."}, "notes": ["BoltzTraP2 interpolated the bands from 5741 irreducible k-points. The sums over the Fermi surface are at 300 K, without spin–orbit coupling. The plasma frequency is Drude's, unscreened. All electrons are taken to have one mean free path λ, which isn't calculated. Correlations that make electrons heavier are left out."], "structure": {"cell": {"a": 7.161, "b": 2.994, "c": 9.423, "beta": 94.23}, "sites": [["Mg", "2m", 0.2115, 0, 0.5541], ["Mg", "2m", 0.3391, 0, 0.1057], ["Ga", "2n", 0.4414, 0.5, 0.3626], ["Al", "1b", 0, 0.5, 0], ["Al", "2n", 0.0676, 0.5, 0.2899], ["Al", "2n", 0.2978, 0.5, 0.8311]], "relaxed_in": "r²SCAN", "starting_structure": "a calculated one from the Alexandria database"}, "values": {"plasma_frequency_eV": 7.45, "rms_fermi_velocity_1e5_m_per_s": 10.2, "resistivity_times_mean_free_path_1e-16_ohm_m2": 9.62, "lowest_plasma_frequency_eV": 7.13, "highest_plasma_frequency_eV": 7.63, "resistivity_times_mean_free_path_along_best_axis_1e-16_ohm_m2": 9.08, "resistivity_times_mean_free_path_along_worst_axis_1e-16_ohm_m2": 10.5}, "ground_state": {"method": "r²SCAN", "program": "dft", "energy_above_hull_meV_per_atom": 72, "magnetic_order": "none"}, "notes_on_the_results": {"notes": ["The plasma frequency is 7.63 eV along b, 7.58 at 23° from the normal to the bc plane and 7.13 at 12° from [10−1], with a root mean square of 7.45. On their own k-mesh, these sums have 0.37 states per eV and atom at the Fermi level.", "The resistivity times λ is 9.08 × 10⁻¹⁶ Ω m² along b, 9.39 at 15° from the normal to the bc plane and 10.5 at 15° from c, with a harmonic mean of 9.62."]}, "run_times": {"this_property": ["r²SCAN single point with band energies, 11 runs (11 atoms, 216 k-points): from 7 s (bands at 276 k-points) to 32 s (bands at 1,914 k-points) on 16 vCPUs (AMD EPYC), summing to 3.2 min.", "BoltzTraP2, band interpolation and Boltzmann transport, 4 runs (11 atoms): from 20 s (7 bands, 105 irreducible k-points) to 40 s (8 bands, 1,978 irreducible k-points) on 4 vCPUs (AMD EPYC), summing to 1.9 min.", "BoltzTraP2, band interpolation and Boltzmann transport (11 atoms, 8 bands, 5,741 irreducible k-points): 2.6 min on 32 vCPUs (AMD EPYC).", "Together these used 2.4 vCPU-hours."]}}